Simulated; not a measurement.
{"formula": "Lu3Ru2Cu", "space_group": "P4/mmm", "property": "optical response and colour of a metal", "method": {"name": "r²SCAN", "program": "dft", "known_error": "In our tests on 21 metals, its reflectance near 633 nm missed the measured one by 4 percentage points in the median, but by 19 to 28 in copper, TiN and AuAl₂, and in an earlier test by 38 in VN."}, "notes": ["The spectrum is that of independent particles, without local fields or spin–orbit coupling. The free electrons' damping isn't calculated, but taken as 0.1 eV. The transitions between bands are smeared by 0.1 eV, and their lifetimes, which would smooth peaks and dips, are left out.", "A reflectance is a flat surface's at normal incidence, and the colour is that of its mirror reflection in daylight. They and ε are means over polarisations. The film is free-standing and has that mean ε, and the sunlight is AM1.5G. The sphere is far smaller than the wavelength, and a value for a range is a mean over photon energy. The dip is the lowest clear local minimum from 390 to 750 nm, and its place is only rough.", "The lowest plasmon is taken as the first energy at which ε₁ rises through zero with an ε₂ under 2, or under 5 if that zero is sharp. The strongest peak of energy loss can lie far higher. Over 8 eV ε₁ often grazes zero, so the plasmon can be many eV wide, and another zero could have counted. Its energy hasn't been tested against measurement."], "values": {"unscreened_plasma_energy_of_free_electrons_eV": 4.97, "least_unscreened_plasma_energy_over_polarisations_eV": 4.43, "polarisation_of_plasmon_and_onset": "along c", "lowest_plasmon_eV": 12.35, "interband_onset_eV": null, "reflectance_percent": {"450 nm": 46, "550 nm": 49, "633 nm": 49, "650 nm": 51}, "permittivity_at_633_nm": {"ε1": -0.18, "ε2": 13}, "dip_in_reflectance": {"wavelength_nm": 600, "reflectance_percent": 46}, "interband_ε2": {"0.5 eV": 55, "0.75 eV": 36, "1 eV": 25, "1.25 eV": 20, "1.5 eV": 16, "2 eV": 12, "3 eV": 8.9, "5 eV": 11}, "plasmonic_quality_−ε1/ε2_at_633_nm": 0.01, "colour_CIELAB": {"L*": 75, "a*": -4, "b*": 3, "C*": 5}, "sunlight_absorbed_by_an_opaque_piece_percent": 41, "daylight_through_a_10_nm_film_percent": 30, "width_of_hyperbolic_range_eV": 0.0, "absorption_of_a_small_sphere_in_water_um2_per_um3": {"400 to 700 nm": 21, "700 to 1350 nm": 6.3}, "mean_interband_ε2_from_800_to_2500_nm": 28}, "structure": {"cell": {"a": 3.345, "c": 9.935}, "sites": [["Lu", "1a", 0, 0, 0], ["Lu", "2g", 0, 0, 0.3256], ["Ru", "2h", 0.5, 0.5, 0.1712], ["Cu", "1d", 0.5, 0.5, 0.5]], "relaxed_in": "r²SCAN", "starting_structure": "a calculated one from the Open Quantum Materials Database"}, "ground_state": {"method": "r²SCAN", "program": "dft", "energy_above_hull_meV_per_atom": 8, "magnetic_order": "none"}, "notes_on_the_results": {"notes": ["The free electrons' plasma energy is 4.97 eV (4.4 across c and 5.9 along c). The plasmon is given for light polarised along c, where the crystal conducts best. That polarisation's ε₁ first rises through zero at 2.63 eV, but with an ε₂ of 8.2 that is too damped to count as a plasmon. The lowest zero that is sharp, or has little loss, is the plasmon at 12.35 eV.", "Up to 8 eV, the mean ε₂ of the transitions between bands has local peaks of 17 at 2.3 eV and 14 at 4.6 eV. For light polarised along c, the ε₂ of the transitions between bands is already over 1 at 0.3 eV, the lowest energy that is looked at, so no onset is given. A clear window, in which it stays under 1 just above the plasmon, is looked for only where the plasmon lies under 5 eV.", "At 633 nm, by axis, ε is 1.9 + 15i across c and −4.4 + 8.6i along c. Depending on the polarisation, it reflects 47% across c and 53% along c, a contrast of 7 points by the unrounded values.", "Between 0.5 and 5 eV, a small sphere of it in water absorbs with its most prominent peak at 3.04 eV, where its cross-section for each volume is 31 μm² per μm³ and ε is 1.0 + 6.6i for the polarisation that absorbs most. By 5 eV that cross-section has risen further, to 49. The sphere's plasmon needs ε₁ near −3.5 and a small ε₂.", "From 1.83 eV to 2.34 eV, ε₁ is negative for one polarisation and positive for another, and that is the widest of several such stretches. But to count as hyperbolic it has to be larger in size than ε₂ in both, and no such range is 0.05 eV wide. Within that stretch it comes nearest at 2.09 eV, where ε is 4.0 + 16i across c and −2.4 + 9.1i along c."]}, "run_times": {"this_property": ["r²SCAN single point with independent-particle optics (6 atoms, 486 k-points, 123 bands, k·p interpolation between the k-points): 2.1 min on 4 vCPUs (Intel Xeon)."]}}